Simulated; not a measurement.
{"fragment": "AlCl2I", "formula": "AlCl2I", "face": "Al₃Ti(110)", "about": "Part of a network of reactions for the thermal atomic layer deposition of Al3Ti on itself. The slab was cut from the crystal at rev-vdW-DF2's lattice (a = 3.833, c = 8.610 Å), and is 8.1 Å thick, with its lowest 57% of atoms held and Al outermost. In rev-vdW-DF2 it had the lowest surface energy of 23 endings of 9 low-index faces that aren't polar, each in its smallest cell, at chemical potentials midway between those of the film's equilibria with its two neighbouring solids. In rev-vdW-DF2's tests of this slab with Cl, CO and an adatom, a finer k-mesh than the energies' moved an energy of adsorption by up to 0.03 eV (1.9%), a wider cell (where the site was the same) by 0.007 eV (0.5%), and more held layers by 0.07 eV (4.5%), where the percentages are of those energies' mean size.", "method": "Plane-wave PAW DFT. rev-vdW-DF2 made the structures and vibrations, from starts that learned potentials proposed, and r²SCAN+rVV10, optB88-vdW and RPBE are single points on those structures. optB88-vdW is close kin to rev-vdW-DF2, so their agreement shows little, and RPBE has no dispersion, so it binds large fragments too weakly. A star marks what is adsorbed. Each fragment is alone in its cell on a clean face, where a film that grows is crowded and rough. Energies are electronic, with no zero-point energy unless they say so. The slab is Al66Ti18, with its lowest 48 atoms held, in a cell of 1.40 nm² by 25 Å, with a dipole correction. Its k-mesh is 2×2 shifted for structures and 3×3 shifted for energies, which are extrapolated from a Gaussian smearing of 0.2 eV. Each energy had a search for lower electronic states. rev-vdW-DF2's also tested for a magnet, and the other methods have spin only where it found one. Free molecules and solids were relaxed in rev-vdW-DF2 too, in cells and meshes of their own, and each method has one cutoff for them and the slab. Atoms count as bonded within 1.22 times the sum of their covalent radii plus 0.1 Å, and hollows of different stacking aren't told apart. Wavenumbers are with the slab held still, so by the reduced mass the stretch of a bond to one of its atoms is too low, by up to about half where that atom is much the lighter.", "search": "The learned potential PET-MAD relaxed 112 starts, which were made by docking it at random sites. It then tried 64 changes to the lowest. Another learned potential relaxed 144 more starts. DFT relaxed 5 of the proposed structures.", "known_errors": ["Against 9 binding energies of H, O and small molecules on Ru, Rh and Ir, derived from measurements, the mean absolute error was 0.33 eV (29% of the mean size) in rev-vdW-DF2, 0.49 (43%) in r²SCAN+rVV10, 0.33 (29%) in optB88-vdW and 0.29 (25%) in RPBE. In rev-vdW-DF2, all of them were too strong. RPBE's error is mostly that of NH₃ and two alkanes, which it binds too weakly or not at all. In rev-vdW-DF2, 7 differences between them of over 0.2 eV (0.61 on average) were 25% off, and 100% had the right sign. So rev-vdW-DF2 missed our pass mark (0.2 eV and 25%, with differences under 50% off and 85% right in sign). Trends between faces are barely tested. No measured case had a halogen, a precursor or a large ligand, or was on Mo or a compound.", "In all 26 whole reactions that were checked against tabulated enthalpies (of metal halides, carbonyls and RuO₄), all four methods put the way from the gaseous precursor to the film too far uphill, by a mean 1.6 to 1.9 eV a molecule (47% to 57% of the mean size). Their spread doesn't show this error, and how it's shared among the steps is unknown.", "A random 75 early fragments were searched again, about three times as hard and from another seed. In rev-vdW-DF2 that found a state over 0.1 eV lower (3% of a mean formation energy) in 6 of them, by at most 0.8 eV. The larger ones among them had had about 50 to 65 starts on PET-MAD, where later ones have 112."], "first_starts_that_became_something_else_on_PET-MAD": {"AlCl2* + I*": 18, "AlClI* + Cl*": 4}, "adsorption_energy_eV": {"reaction": "AlCl2I(g) → AlCl2I*", "rev-vdW-DF2": -2.2, "r²SCAN+rVV10": -2.26, "optB88-vdW": -2.18, "RPBE": -1.26, "range": "1.00 eV, 51% of their mean size (0.08 eV without RPBE)", "signs": "agree"}, "formation_energy_eV": {"reaction": "Al(solid) + 2 HCl(g) + HI(g) → AlCl2I* + 1.5 H2(g)", "rev-vdW-DF2": -5.1, "r²SCAN+rVV10": -5.28, "optB88-vdW": -5.34, "RPBE": -4.07, "range": "1.27 eV, 26% of their mean size (0.24 eV without RPBE)", "signs": "agree"}, "desorption": {"about": "Whole, by detailed balance with an ideal gas, assuming that every collision sticks with no barrier, on 15 sites a nm². It may react sooner. The adsorbate's atoms vibrate harmonically on a rigid slab, with imaginary modes and those under 50 cm⁻¹ raised to that, which understates the entropy of what is loosely bound.", "°C": [200, 300, 400], "rev-vdW-DF2_zero_point_change_on_adsorbing_eV": 0.01, "free_energy_of_adsorption_at_10_Pa_eV": {"rev-vdW-DF2": [-0.85, -0.59, -0.32], "r²SCAN+rVV10": [-0.92, -0.65, -0.39], "optB88-vdW": [-0.83, -0.56, -0.3], "RPBE": [0.08, 0.35, 0.61]}, "log10_rate_constant_per_s": {"rev-vdW-DF2": [-5.4, -1.5, 1.2], "r²SCAN+rVV10": [-6.1, -2.0, 0.7], "optB88-vdW": [-5.1, -1.3, 1.4], "RPBE": [4.6, 6.8, 8.2], "range": [10.7, 8.8, 7.5], "range_without_RPBE": [1.0, 0.7, 0.7]}}, "in_rev-vdW-DF2": {"bonded": "Al to 4 Al and 1 Ti; Cl to 1 Al (×2)", "bonds_to_the_slab_Å": {"Al1–Ti(s)": [2.71], "Al1–Al(s)": [2.92, 2.92, 2.96, 2.96], "Cl2–Al(s)": [2.38], "Cl3–Al(s)": [2.38]}, "own_bonds_Å": {"Al1–Cl2": 2.37, "Al1–Cl3": 2.37, "Al1–I4": 2.59}, "bader_charge_e": -1.23, "bader_charges_e": {"Al1": 1.2, "Cl2": -0.87, "Cl3": -0.87, "I4": -0.69}, "work_function_eV": {"clean": 4.3, "with_it": 4.83}, "d_band_centre_of_the_bonded_atoms_when_clean_eV": 1.23, "largest_move_of_a_slab_atom_Å": 0.12, "wavenumbers_cm-1": "12 36 56 60 105 128 155 175 177 299 299 309", "poses_and_their_eV_above_it_on_the_structures_mesh": [["Al to 4 Al and 1 Ti; Cl to 1 Al (×2)", 0.0], ["Al to 4 Al and 1 Ti; Cl to 1 Al (×2); I to 1 Al", 0.02], ["Al to 4 Al and 1 Ti; Cl to 1 Al; I to 1 Al", 0.03]], "structure_Å": "Al1 0.00 0.00 1.46; Cl2 -1.29 -1.73 2.44; Cl3 -1.28 1.74 2.44; I4 2.06 -0.01 3.03; Ti(s) -0.01 0.00 -1.26; Al(s) -1.42 -2.17 0.11; Al(s) 1.37 2.14 -0.06; Al(s) 1.37 -2.14 -0.06; Al(s) -1.42 2.17 0.11"}, "run_times": ["a search for a fragment's poses with the learned potential PET-MAD (88 atoms): 401 s on 16 vCPUs (AMD EPYC).", "relaxations with a learned potential, and not DFT (88 atoms): 16 s on one shared H100.", "rev-vdW-DF2 relaxation of a slab, 6 runs (84 to 88 atoms): 22 to 309 s each on 16 vCPUs (AMD EPYC, Intel Xeon).", "rev-vdW-DF2 single point on a slab, with a search for lower electronic states, 4 runs (84 to 88 atoms): 16 to 228 s each on 16 vCPUs (AMD EPYC).", "r²SCAN+rVV10 single point on a slab, with a search for lower electronic states, 2 runs (84 to 88 atoms): 87 to 100 s each on 16 vCPUs (AMD EPYC).", "optB88-vdW single point on a slab, with a search for lower electronic states, 2 runs (84 to 88 atoms): 23 to 33 s each on 16 vCPUs (AMD EPYC).", "RPBE single point on a slab, with a search for lower electronic states, 2 runs (84 to 88 atoms): 21 to 36 s each on 16 vCPUs (AMD EPYC, Intel Xeon).", "rev-vdW-DF2 force constants of an adsorbate by finite differences in the DFT code (88 atoms): 502 s on 16 vCPUs (AMD EPYC)."]}